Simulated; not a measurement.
{"formula": "WMnCo2", "space_group": "P4/mmm", "property": "plasma frequency and Fermi velocity", "method": {"name": "r²SCAN", "program": "The DFT code and BoltzTraP2 26.3.1", "known_error": "In our tests on 28 metals, its plasma frequencies missed the measured ones by 13% in the median and were mostly too high, most of all in the magnets Fe and FeSn, at 1.7 and 2.6 times the measured."}, "notes": ["BoltzTraP2 interpolated the bands from 357 irreducible k-points. The sums over the Fermi surface are at 300 K, without spin–orbit coupling. The plasma frequency is Drude's, unscreened. All electrons are taken to have one mean free path λ, which isn't calculated. Correlations that make electrons heavier are left out.", "These are the figures of the magnetic order that is given, and can change much with that order.", "The remaining notes are on the crystal's structure and ground state.", "r²SCAN puts the magnetic metals Cr, Fe and Co too low in energy beside many of their compounds, so one that has been made can seem unstable, most of all where that element is among its competing phases.", "r²SCAN can give a metal moments that are too large, or that the real one lacks, and can choose the wrong order."], "caution": "The crystal's structure or ground state is in some doubt; see the notes after the results.", "structure": {"cell": {"a": 4.22, "c": 2.878}, "sites": [["W", "1a", 0, 0, 0], ["Mn", "1c", 0.5, 0.5, 0], ["Co", "2e", 0, 0.5, 0.5]], "relaxed_in": "r²SCAN", "starting_structure": "a calculated one from the Alexandria database"}, "values": {"plasma_frequency_eV": 4.25, "rms_fermi_velocity_1e5_m_per_s": 3.6, "resistivity_times_mean_free_path_1e-16_ohm_m2": 11.1, "lowest_plasma_frequency_eV": 3.93, "highest_plasma_frequency_eV": 4.82, "resistivity_times_mean_free_path_along_best_axis_1e-16_ohm_m2": 8.54, "resistivity_times_mean_free_path_along_worst_axis_1e-16_ohm_m2": 13.1, "spin_polarisation_of_current_percent": 43}, "ground_state": {"method": "r²SCAN", "program": "dft", "energy_above_hull_meV_per_atom": 117, "magnetic_order": "ferromagnetic"}, "notes_on_the_results": {"notes": ["The plasma frequency is 3.93 eV in the ab plane and 4.82 along c, with a root mean square of 4.25.", "The resistivity times λ is 13.1 × 10⁻¹⁶ Ω m² in the ab plane and 8.54 along c, with a harmonic mean of 11.1.", "The mean plasma frequency is 3.59 eV for the majority spin and 2.27 eV for the minority spin, which add in squares. In these sums the two spins have 0.59 and 0.09 states per eV and atom, with root-mean-square velocities of 3.26 and 5.38 × 10⁵ m/s. With one relaxation time, the current's spin polarisation is 43%, in favour of the majority spin.", "The remaining notes are on the crystal's structure and ground state.", "The crystal's relaxation moved far from the starting structure."]}, "run_times": {"this_property": ["r²SCAN single point with band energies (4 atoms, 3,872 k-points, bands at 150 k-points, spin-polarised): 26 s on 4 vCPUs (AMD EPYC).", "r²SCAN single point with band energies, 2 runs (4 atoms, 3,872 k-points, spin-polarised): 11 s (bands at 357 k-points) and 13 s (bands at 320 k-points) on 16 vCPUs (AMD EPYC).", "BoltzTraP2, band interpolation and Boltzmann transport, 2 runs (4 atoms, 12 bands): 9 s (150 irreducible k-points) and 9 s (357 irreducible k-points) on 4 vCPUs (AMD EPYC).", "Together these used 9.3 vCPU-minutes."]}}